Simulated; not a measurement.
{"formula": "LiFeP", "space_group": "P4/nmm", "property": "phonon-limited electrical resistivity", "method": {"name": "An attempt at harmonic phonons and their coupling to each spin's electrons by linear response in PBEsol, without spin–orbit coupling", "program": "dft", "known_error": "It leaves out magnons and disorder of the spins, and in our tests it gave 0.24 to 0.79 times the measured resistivities of seven magnets that are ordered at 300 K, and Fe's current a polarisation of 21%, against 77% measured in a film (arXiv:2412.20531)."}, "notes": ["It's in PBEsol since we don't run r²SCAN's linear response on magnets.", "The remaining notes are on the crystal's structure and ground state.", "In square sheets of Fe in tetrahedra, r²SCAN gives moments that are too large, and often a gap. Real crystals with such sheets are mostly metals, with smaller moments or, as in FeSe and LiFeAs, no magnetic order.", "r²SCAN can give a metal moments that are too large, or that the real one lacks, and can choose the wrong order."], "caution": "The crystal's structure or ground state is in some doubt; see the notes after the results.", "structure": {"origin_choice": 2, "cell": {"a": 3.733, "c": 6.026}, "sites": [["Li", "2c", 0.25, 0.25, 0.349], ["Fe", "2a", 0.75, 0.25, 0], ["P", "2c", 0.25, 0.25, 0.7783]], "relaxed_in": "r²SCAN", "starting_structure": "a calculated one from the Materials Project"}, "values": {"resistivity_300K_microohm_cm": null}, "measured": ["The measured resistivity is 310 μΩ cm, in the basal plane, at 300 K, by electrical transport measurements, on a single crystal (Kasahara et al., arXiv:1112.5597, 2011).", "A measured resistivity includes scattering by defects, and in a magnet by spins."], "ground_state": {"method": "r²SCAN", "program": "dft", "energy_above_hull_meV_per_atom": 0, "magnetic_order": "antiferromagnetic"}, "notes_on_the_results": {"notes": ["No value is given. PBEsol loses its moments, so the response would be of another state than the ground state's. Either state may be the real one.", "The remaining notes are on the crystal's structure and ground state.", "Learned potentials relaxed some other structures of this formula and put them higher, and DFT didn't calculate them, so one may still be lower.", "In its magnetic order, a distortion strains the crystal by up to 1.5%, which is averaged out in the structure that is given."]}, "run_times": {"this_property": ["PBEsol single point, 2 runs (12 atoms): 9 s (72 k-points, spin-polarised) and 9 s (600 k-points) on 4 vCPUs (AMD EPYC).", "PBEsol single point (12 atoms, 600 k-points, spin-polarised): 12 s on 16 vCPUs (AMD EPYC).", "PBEsol relaxation, 2 runs (12 atoms): 8 s (245 k-points, 5 steps) and 13 s (240 k-points, spin-polarised, 8 steps) on 16 vCPUs (AMD EPYC).", "Together these used 10 vCPU-minutes."]}}